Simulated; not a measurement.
{"formula": "Rb2BaCaBr6", "space_group": "P2_1/c", "property": "orbital make-up of the electronic states", "method": {"name": "r²SCAN+rVV10, with Löwdin's projections of the states", "program": "our DFT code", "known_error": "In our tests on 61 crystals, our DFT code and VASP agreed within 0.05 eV on a centre and 1 point on a share nine times in ten, but another choice of orbitals often changes a share by 10 to 60% of itself, and typically moves a centre by 0.1 eV, or by 0.3 for an early metal's d and 0.7 for a metal's p."}, "notes": ["Our DFT code projects the states on free atoms' orbitals, made orthogonal by Löwdin's method, and our own script averages over energy, so counts and shares are approximate.", "A shell's centre is the mean energy of the middle 80% of its filled states, over all its element's atoms, and its marks are the means around their 10% and 90% points. Its count includes its share of the bonds, so a formally empty shell has one too.", "Energies are from the valence-band top, and states are counted down to −17 eV. A shell may have gaps between its marks, so its centre is a mean and needn't be a level. Weight in a distant band can pull a mark far out, and the centre too.", "The shares of the highest filled and the lowest empty state are means over any states that are degenerate with them. Those within 0.3 eV can differ, since a flatter band nearby can outweigh that state.", "The empty d shells of Ba and Ca are projected on for the shares, and not for the counts.", "The d shells of Ba and Ca are wide enough to take in part of the neighbours' states, so their weight in the filled states can be too high.", "These states are calculated without spin–orbit coupling, which would split Ba 5p, Br 4p and Rb 4p.", "The remaining notes are on the crystal's structure and ground state.", "The gap of a halide in r²SCAN+rVV10 is typically 25 to 35% too narrow, by our tests."], "caution": "Some of these results are doubtful; see the notes after them.", "values": {"filled_shells": {"Rb 4p": {"electrons_per_atom": 6.0, "centre_eV": -8.75, "lower_mark_eV": -8.8, "upper_mark_eV": -8.7}, "Ba 5p": {"electrons_per_atom": 6.0, "centre_eV": -10.78, "lower_mark_eV": -11.5, "upper_mark_eV": -10.8}, "Br 4p": {"electrons_per_atom": 5.8, "centre_eV": -0.69, "lower_mark_eV": -1.4, "upper_mark_eV": -0.1}}, "shares_within_0.3_eV_of_the_valence_band_top_percent": {"Br 4p": 97, "Ba 5d": 1, "the rest": 1}, "shares_within_0.3_eV_of_the_conduction_band_bottom_percent": {"Ba 5d": 3, "Ca 3d": 2, "Br 4p": 2, "the rest": 93}, "shares_of_the_highest_filled_state_percent": {"Br 4p": 99, "the rest": 1}, "shares_of_the_lowest_empty_state_percent": {"Ba 5d": 1, "Ca 3d": 1, "the rest": 98}}, "structure": {"cell": {"a": 7.795, "b": 8.444, "c": 13.774, "beta": 123.91}, "sites": [["Rb", "4e", 0.2843, 0.0849, 0.7523], ["Ba", "2a", 0, 0, 0], ["Ca", "2d", 0.5, 0, 0.5], ["Br", "4e", 0.1469, 0.0359, 0.2642], ["Br", "4e", 0.2537, 0.6802, 0.0569], ["Br", "4e", 0.3903, 0.2056, 0.0605]], "relaxed_in": "r²SCAN+rVV10", "starting_structure": "a calculated one from the Alexandria database"}, "ground_state": {"method": "r²SCAN+rVV10", "program": "our DFT code", "energy_above_hull_meV_per_atom": 43, "magnetic_order": "none"}, "notes_on_the_results": {"notes": ["The highest energy at which Rb 4p holds most of the states is −8.65 eV, and the next band begins 6.75 eV above that. The highest energy at which Ba 5p holds most of the states is −10.75 eV, and the next band begins 1.95 eV above that.", "The rest of the states lies in shells that aren't named, such as most elements' outer s, or in no orbital, as between the atoms. At the conduction-band bottom it is so large that the named shells are a poor description. Most metals' empty p shells aren't projected on, so their neighbours' counts and shares take in part of that weight."]}, "run_times": {"this_property": ["Our DFT code, r²SCAN+rVV10 single point with density of states, 2 runs (20 atoms, 36 k-points, 245-point k-mesh for the density of states): 82 s to 3.2 min each on 16 vCPUs (Intel Xeon).", "Of these, the runs added for the analysis of the shells (methods run: r²SCAN+rVV10) used 22 vCPU-minutes.", "Of these, the runs added for the analysis of the band edges (methods run: r²SCAN+rVV10) used 51 vCPU-minutes.", "A calculation may also rest on runs that weren't added for it."]}}